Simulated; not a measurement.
{"property": "core-level binding energies and their shifts (XPS)", "surface": "amorphous HfO₂ with 6.7 OH per nm²", "species": "What this step leaves on the surface.", "step": "Later ligand exchange, on amorphous HfO₂ with 6.7 OH per nm²: first Hf(NEtMe)₄ binds at O–H and loses NEtMe as HNEtMe; and in this step the grafted group loses NEtMe as HNEtMe to another O–H", "equation": "O–H* + O–Hf(NEtMe)₃* → (O)₂Hf(NEtMe)₂* + HNEtMe", "notation": "A star marks what is bound to the surface. The atoms before a grafted atom count the surface's hydrogens that its ligands have taken, and it may be bonded to more. NEtMe is ethylmethylamido.", "molecules": ["Hf(NEtMe)₄, tetrakis(ethylmethylamido)hafnium (TEMAH)", "HNEtMe, ethylmethylamine"], "structure_from": "r²SCAN+rVV10 in our DFT code relaxed it, after a search with a learned potential. In that functional the step's energy is +0.62 eV, where a negative one is downhill. That doesn't show that the step occurs, and the product may have lower forms.", "series": ["Core levels after a step on several surfaces: first Hf(NEtMe)₄ binds at X–H and loses NEtMe as HNEtMe; and in this step the grafted group loses NEtMe as HNEtMe to another X–H, changing the surface", "Core levels after a step on amorphous HfO₂ with 6.7 OH per nm²: first M(NEtMe)₄ binds at O–H and loses NEtMe as HNEtMe; and in this step the grafted group loses NEtMe as HNEtMe to another O–H, changing the central atom M", "Core levels after a step on amorphous HfO₂ with 6.7 OH per nm²: first HfL₄ binds at O–H and loses L as HL; and in this step the grafted group loses L as HL to another O–H, changing the ligand L", "Core levels after a step on amorphous HfO₂ with 6.7 OH per nm²: Hf(NEtMe)₄ loses one NEtMe after another, the first as it arrives from the gas, changing the number of ligands already lost"], "slab": "The slab was cut from a glass that the learned potential PET-MAD-S 1.6 quenched from the melt, and that r²SCAN+rVV10 relaxed to zero stress. Its lower part is held, and carries three split water molecules. That potential placed the water, and annealed the slab, and r²SCAN+rVV10 then chose among several forms. Here its cell has 63 O, 29 Hf, 28 H, 6 C and 2 N in all, on 1.19 nm², which makes 0.84 of the added species per nm². This is one patch of 1.2 nm² of one glass, whose sites differ from each other and from other patches'.", "definition": "A binding energy is the energy that takes one electron out of that atom's core shell, with the other electrons relaxed and the nuclei held, as in the main line of an X-ray photoelectron spectrum (XPS). It counts from the clean face's vacuum level, with the substrate's own lines held where they are on the clean face, as spectra are aligned in practice. A measured spectrum counts from the sample's Fermi level, and so lies several eV lower, so it's the distances between the lines here, the substrate's included, that compare with one. A shift is this line less the other, so that a positive one is a higher binding energy. Its initial-state part is the change in the depth of the shell's Kohn–Sham level without a hole, and its final-state part is the rest, which is negative where the hole is better screened. Satellites, multiplets and vibrations are left out.", "method": "Plane-wave PAW DFT in VASP 6.6.1, in r²SCAN, HSE06 and PBEsol, all on that one structure, with a cutoff of 450 eV, real-space projectors, Gaussian smearing of 0.05 eV, the Γ point, and the Coulomb kernel cut off across the vacuum. The PAW files are O, Hf_sv_GW, H, C and N_GW. Each energy is the difference of two self-consistent total energies, with and without the hole (ΔSCF). The hole is spherical and has no spin, and the rest of the core is frozen. The runs have no spin. The electron leaves the slab. Our own classical correction turns the thin slab, with a hole in every cell, into a thick solid with one hole. It treats the hole as a charge in a layered dielectric (after Komsa and Pasquarello, Phys. Rev. Lett. 110, 095505, 2013), whose permittivity is the slab's own answer to a field in r²SCAN. With a hole the bands' fillings are held, with few or no empty bands, so VASP's warnings of too few bands and of their order are expected. The energy is minimised until a step gains under 3 meV, or for at most 16 steps (twice, if those still gain over 30), in PBEsol from the ground state's orbitals, and then in each other functional from the last one's. That aims at the state which grows out of the ground state, though where the hole pulls an empty level down, electrons can drift into it. Charges are Bader's, from critic2, and count the hole's own. They're only a rough guide to a shift, since a hole makes its atom's basin swell, and the border between two atoms of one element moves easily. So a species' gain of Bader electrons overstates what the hole draws from the slab, most of all where its atom is bonded to the surface. A bond here is a distance within about 0.4 Å of the sum of two covalent radii.", "scale": "The calculation gives only differences, so each functional is made to match one measured line of each element, which no shift depends on: Hf 4f7/2 at 14.2 eV from the Fermi level in hafnium (as given by the X-Ray Data Booklet), with HSE06 made to match r²SCAN on HfCl4 gas instead; N 1s at 405.52 eV in NH3 gas (as given by Jana and Herbert, 2023); C 1s at 290.84 eV in CH4 gas (as given by Wang and Chong, 2025); O 1s at 539.9 eV in H2O gas (as given by Ozaki et al., 2016). ", "known_errors": "Our lab check was on OH, water and small molecules on oxides, half of them on TiO₂. r²SCAN missed 14 measured shifts between two lines of one element in one sample by 0.30 eV on average, or 11% of their mean size (HSE06 by 0.31 eV and PBEsol by 0.29 eV), and by 1.1 at most, and had the right sign in 14 of the 14 of 0.2 eV or more. It missed 4 distances between lines of unlike elements by 0.34 eV on average, or 0.16% (HSE06 by 0.26 eV and PBEsol by 0.53 eV), and by 0.5 at most. That met our own marks. It had no case like this one, with such a species on this sort of substrate, so these values' errors may be larger. A transition metal's own line in a compound is less sure: r²SCAN missed 6 measured shifts of Ti, Cr, Fe and Co between gases by 0.45 eV on average, or 18% (HSE06 by 0.30 eV). The scale of Hf is set in a metallic crystal, and carries over to other materials less well. On such scales r²SCAN's binding energies of gases were off from measurements by -0.1 to +0.1 eV for Sn, -1.2 to -0.3 eV for Ti, -1.1 to -0.3 eV for Cr, +0.3 to +0.4 eV for Fe and +0.2 to +0.9 eV for Co (at most 0.3%), and no other element was tested. A distance between such a line and another element's has that error too, and shifts between like compounds should be surer. On the molecules by which we chose the PAW files, r²SCAN's shifts differed on average from those of all-electron PySCF, whose whole core relaxes, by 0.04 eV for Hf (2%; 3 molecules; 0.25 eV in the final-state part alone), 0.04 eV for N (1%; 8 molecules; 0.02 eV in the final-state part alone), 0.05 eV for C (1%; 10 molecules; 0.03 eV in the final-state part alone) and 0.03 eV for O (2%; 8 molecules; 0.05 eV in the final-state part alone). In tests on a few insulators and semiconductors, a line moved by 0.03 eV on average and 0.16 at most with the holes twice as far apart, at the same coverage (21 holes, in PBEsol); by 0.03 eV on average and 0.10 at most with a thicker slab (9 holes, in PBEsol); by 0.01 eV on average and 0.08 at most with a finer k-mesh (15 holes, in PBEsol); by 0.03 eV on average and 0.13 at most with a cutoff of 600 eV and exact projectors (9 holes, in r²SCAN). Between our thin slabs of one compound, the distance of the substrate's own lines from each other varies by up to about 0.4 eV (0.7 in SrTiO₃). No shift of a surface species from a free molecule was checked against measurements, and such a one also has the error of the face's vacuum level. The lines are for this coverage, and include the field of the species in the other cells. In three PBEsol tests outside metals, a quarter of the coverage moved a line by 0.14 to 0.37 eV, or 14 to 27% of the species' change to the vacuum level. A line also depends on its structure: bonds 0.02 Å shorter moved one molecule's Hf 4f by 0.22 eV.", "doubts_on_the_structure": ["Each line's atom is described by its bonds in the structure that was used."], "not_calculated": "The lines of 1 further sort of atom in or beside the species.", "substrate": {"about": "Its own lines are of a hole on one atom near the clean slab's middle, which is only 6 Å under its outermost atoms, moved by their initial-state shifts to the mean of that element's atoms there.", "binding_energy_eV": {"Hf 4f7/2": {"r²SCAN": 20.53, "HSE06": 20.5, "PBEsol": 20.19}, "O 1s": {"r²SCAN": 534.35, "HSE06": 534.35, "PBEsol": 534.51}}, "standard_deviation_of_those_atoms'_levels_in_r²SCAN_eV": {"Hf": 0.2, "O": 0.3}, "electronic_permittivity_in_the_slab's_middle_in_r²SCAN": 4.4, "change_of_the_vacuum_level_from_the_clean_face's_in_r²SCAN_eV": 0.17}, "lines": [{"line": "Hf 4f7/2", "atom": "Hf1", "which_is": "Hf in C6H16HfN2, bonded to 2 N, and to 3 O of the surface", "atoms_like_it_with_itself": 1, "bond_lengths_ang": {"N": [2.05, 2.05], "surface O": [1.98, 2.09, 2.21]}, "height_over_the_clean_face's_outermost_heavy_atom_ang": -0.4, "binding_energy_eV": {"r²SCAN": 20.18, "HSE06": 20.18, "PBEsol": 19.83}, "shifts": [{"from": "the substrate's own line", "eV": {"r²SCAN": -0.35, "HSE06": -0.32, "PBEsol": -0.35}, "initial-state_part_in_r²SCAN_eV": -0.42, "final-state_part_in_r²SCAN_eV": 0.07}, {"from": "free Hf(NEtMe)4's Hf bonded to 4 N", "eV": {"r²SCAN": 0.04, "HSE06": 0.05, "PBEsol": -0.03}, "initial-state_part_in_r²SCAN_eV": 0.76, "final-state_part_in_r²SCAN_eV": -0.72}], "in_r²SCAN": {"bader_charge_without_and_with_the_hole_e": [2.48, 2.53], "species'_gain_of_bader_electrons_with_the_hole": 0.39, "correction_for_the_hole's_images_already_included_eV": 2.94}}, {"line": "N 1s", "atom": "N2", "which_is": "N in C6H16HfN2, bonded to 2 C and Hf", "atoms_like_it_with_itself": 2, "bond_lengths_ang": {"C": [1.44, 1.46], "Hf": [2.05]}, "height_over_the_clean_face's_outermost_heavy_atom_ang": 1.5, "binding_energy_eV": {"r²SCAN": 401.81, "HSE06": 401.85, "PBEsol": 401.96}, "shifts": [{"from": "free Hf(NEtMe)4's N bonded to 2 C and Hf", "eV": {"r²SCAN": -0.94, "HSE06": -0.96, "PBEsol": -0.97}, "initial-state_part_in_r²SCAN_eV": -0.2, "final-state_part_in_r²SCAN_eV": -0.74}], "in_r²SCAN": {"bader_charge_without_and_with_the_hole_e": [-1.29, -1.21], "species'_gain_of_bader_electrons_with_the_hole": 0.18, "range_of_the_like_atoms'_initial-state_shifts_from_this_one_eV": [0.0, 0.14], "correction_for_the_hole's_images_already_included_eV": 3.14}}, {"line": "C 1s", "atom": "C3", "which_is": "C in C6H16HfN2, bonded to 3 H and N", "atoms_like_it_with_itself": 2, "bond_lengths_ang": {"H": [1.09, 1.1, 1.11], "N": [1.44]}, "height_over_the_clean_face's_outermost_heavy_atom_ang": 2.0, "binding_energy_eV": {"r²SCAN": 289.86, "HSE06": 289.88, "PBEsol": 289.82}, "shifts": [{"from": "free Hf(NEtMe)4's C bonded to 3 H and N (the mean of 4 such atoms, at 290.79 eV in r²SCAN, which lie from 290.73 to 290.92)", "eV": {"r²SCAN": -0.93, "HSE06": -0.93, "PBEsol": -0.94}, "initial-state_part_in_r²SCAN_eV": -0.25, "final-state_part_in_r²SCAN_eV": -0.68}], "in_r²SCAN": {"bader_charge_without_and_with_the_hole_e": [0.46, -0.74], "species'_gain_of_bader_electrons_with_the_hole": 0.13, "range_of_the_like_atoms'_initial-state_shifts_from_this_one_eV": [0.0, 0.15], "correction_for_the_hole's_images_already_included_eV": 3.22}}, {"line": "C 1s", "atom": "C4", "which_is": "C in C6H16HfN2, bonded to 2 H, N and C", "atoms_like_it_with_itself": 2, "bond_lengths_ang": {"H": [1.1, 1.1], "N": [1.46], "C": [1.53]}, "height_over_the_clean_face's_outermost_heavy_atom_ang": 2.4, "binding_energy_eV": {"r²SCAN": 290.11, "HSE06": 290.15, "PBEsol": 290.1}, "shifts": [{"from": "free Hf(NEtMe)4's C bonded to 2 H, N and C", "eV": {"r²SCAN": -0.71, "HSE06": -0.71, "PBEsol": -0.74}, "initial-state_part_in_r²SCAN_eV": 0.09, "final-state_part_in_r²SCAN_eV": -0.8}], "in_r²SCAN": {"bader_charge_without_and_with_the_hole_e": [0.38, -0.72], "species'_gain_of_bader_electrons_with_the_hole": 0.14, "correction_for_the_hole's_images_already_included_eV": 3.28}}, {"line": "C 1s", "atom": "C5", "which_is": "C in C6H16HfN2, bonded to 3 H and C", "atoms_like_it_with_itself": 2, "bond_lengths_ang": {"H": [1.09, 1.09, 1.09], "C": [1.53]}, "height_over_the_clean_face's_outermost_heavy_atom_ang": 3.4, "binding_energy_eV": {"r²SCAN": 289.27, "HSE06": 289.28, "PBEsol": 289.26}, "shifts": [{"from": "free Hf(NEtMe)4's C bonded to 3 H and C", "eV": {"r²SCAN": -0.84, "HSE06": -0.83, "PBEsol": -0.85}, "initial-state_part_in_r²SCAN_eV": -0.13, "final-state_part_in_r²SCAN_eV": -0.71}], "in_r²SCAN": {"bader_charge_without_and_with_the_hole_e": [0.14, -1.1], "species'_gain_of_bader_electrons_with_the_hole": 0.13, "correction_for_the_hole's_images_already_included_eV": 3.4}}, {"line": "O 1s", "atom": "O6", "which_is": "surface O bonded to H and Hf, and to Hf of the species", "atoms_like_it_with_itself": 1, "bond_lengths_ang": {"H": [0.98], "Hf": [2.18], "species Hf": [2.09]}, "hydrogen_bonds": ["donated to O, 1.85 Å from the H"], "height_over_the_clean_face's_outermost_heavy_atom_ang": -0.9, "binding_energy_eV": {"r²SCAN": 536.23, "HSE06": 536.26, "PBEsol": 536.21}, "shifts": [{"from": "the substrate's own line", "eV": {"r²SCAN": 1.88, "HSE06": 1.91, "PBEsol": 1.7}, "initial-state_part_in_r²SCAN_eV": 0.99, "final-state_part_in_r²SCAN_eV": 0.89}], "in_r²SCAN": {"bader_charge_without_and_with_the_hole_e": [-1.32, null], "correction_for_the_hole's_images_already_included_eV": 2.82}}, {"line": "Hf 4f7/2", "atom": "Hf7", "which_is": "surface Hf bonded to 6 O", "atoms_like_it_with_itself": 1, "bond_lengths_ang": {"O": [1.97, 2.01, 2.05, 2.05, 2.26, 2.31]}, "height_over_the_clean_face's_outermost_heavy_atom_ang": -1.7, "binding_energy_eV": {"r²SCAN": 20.49, "HSE06": 20.47, "PBEsol": 20.15}, "shifts": [{"from": "the substrate's own line", "eV": {"r²SCAN": -0.03, "HSE06": -0.03, "PBEsol": -0.04}, "initial-state_part_in_r²SCAN_eV": -0.28, "final-state_part_in_r²SCAN_eV": 0.25}], "in_r²SCAN": {"bader_charge_without_and_with_the_hole_e": [2.61, 2.76], "correction_for_the_hole's_images_already_included_eV": 2.71}}, {"line": "O 1s", "atom": "O8", "which_is": "surface O bonded to 2 Hf", "atoms_like_it_with_itself": 1, "bond_lengths_ang": {"Hf": [1.97, 1.97]}, "height_over_the_clean_face's_outermost_heavy_atom_ang": -1.0, "binding_energy_eV": {"r²SCAN": 533.85, "HSE06": 533.82, "PBEsol": 534.0}, "shifts": [{"from": "the substrate's own line", "eV": {"r²SCAN": -0.5, "HSE06": -0.53, "PBEsol": -0.51}, "initial-state_part_in_r²SCAN_eV": -0.58, "final-state_part_in_r²SCAN_eV": 0.08}], "in_r²SCAN": {"bader_charge_without_and_with_the_hole_e": [-1.25, -0.74], "correction_for_the_hole's_images_already_included_eV": 2.72}}, {"line": "O 1s", "atom": "O9", "which_is": "surface O bonded to 3 Hf, and to Hf of the species", "atoms_like_it_with_itself": 1, "bond_lengths_ang": {"Hf": [2.01, 2.22, 2.24], "species Hf": [2.21]}, "height_over_the_clean_face's_outermost_heavy_atom_ang": -2.6, "binding_energy_eV": {"r²SCAN": 534.87, "HSE06": 534.92, "PBEsol": 534.98}, "shifts": [{"from": "the substrate's own line", "eV": {"r²SCAN": 0.52, "HSE06": 0.57, "PBEsol": 0.47}, "initial-state_part_in_r²SCAN_eV": 0.44, "final-state_part_in_r²SCAN_eV": 0.08}], "in_r²SCAN": {"bader_charge_without_and_with_the_hole_e": [-1.35, -0.83], "correction_for_the_hole's_images_already_included_eV": 2.65}}], "agreement_of_the_functionals": {"shifts_whose_sign_they_agree_on": 8, "shifts_whose_sign_they_disagree_on": 0, "other_shifts_within_0.1_eV_of_zero_in_one_or_more": 2, "their_mean_span": "0.05 eV, or 8% of the shifts' mean size"}, "clean_face's_top_atoms'_binding_energies_in_r²SCAN_eV": ["O bonded to H and 2 Hf, 2.6 Å deep: 535.39", "O bonded to H and 2 Hf, 1.3 Å deep: 536.52", "Hf bonded to 6 O, 3.3 Å deep: 20.79", "O bonded to H and Hf, 1.5 Å deep: 535.20", "Hf bonded to 7 O, 3.3 Å deep: 20.74", "O bonded to 3 Hf, 3.4 Å deep: 534.43", "O bonded to 4 Hf, 3.5 Å deep: 533.94", "O bonded to 4 Hf, 3.2 Å deep: 534.44"], "structure": {"about": "In Å, with z along the outward normal. The atoms with lines are numbered, and the rest of the species and the slab's nearest atoms follow.", "cell_ang": [[11.045, 0.0, 0.0], [-0.301, 10.819, 0.0], [0.0, 0.0, 27.0]], "atoms": ["Hf1 0.00 0.00 0.00", "N2 0.73 -0.18 1.90", "C3 1.84 -0.88 2.49", "C4 -0.03 0.62 2.86", "C5 -0.85 -0.19 3.86", "O6 0.79 1.88 -0.46", "Hf7 3.29 -0.42 -1.26", "O8 3.99 -2.11 -0.52", "O9 -0.34 0.23 -2.17", "H -0.22 -0.81 4.49", "H -1.55 -0.84 3.33", "H -1.42 0.48 4.51", "H -0.72 1.28 2.30", "H 0.65 1.30 3.40", "H 2.39 -1.44 1.72", "H 1.54 -1.61 3.25", "H 2.55 -0.19 2.99", "C -3.22 -2.52 -0.41", "C -2.27 -1.85 0.57", "N -1.98 -0.46 0.28", "C -3.12 0.42 0.40", "H -3.33 -3.58 -0.17", "H -2.84 -2.41 -1.43", "H -4.22 -2.08 -0.39", "H -1.32 -2.41 0.59", "H -2.69 -1.94 1.59", "H -3.59 0.33 1.39", "H -3.91 0.20 -0.34", "H -2.83 1.46 0.26", "H 1.67 1.89 -0.03", "Hf 3.92 -3.50 -1.91", "O 1.25 -1.30 -0.82", "Hf -1.88 0.32 -3.47", "O 3.25 0.95 0.21", "O 4.93 0.45 -2.14", "O 2.15 0.54 -2.67", "Hf 0.82 2.07 -2.63", "H 3.31 0.77 1.15", "Hf 0.85 -1.54 -2.87", "O 2.87 -1.93 -2.96", "H 4.83 0.05 -3.08", "O 7.83 -3.08 -3.84", "O -1.09 -1.65 -3.81", "O -0.63 2.04 -4.10", "O 8.43 2.03 -2.43", "O -0.09 3.89 -2.20", "O 5.47 -4.98 -1.39", "O -3.80 -0.11 -3.25", "Hf 6.39 1.90 -2.65", "Hf 6.88 -4.66 -2.90", "O 5.54 -2.94 -2.96", "O 8.89 -5.09 -2.66", "O 1.06 -0.81 -4.83"]}, "run_times": ["the ground state of a slab in VASP, in PBEsol and then r²SCAN and then HSE06, with its answer to a field (128 atoms): 2,269 s on 16 vCPUs (Intel Xeon).", "a core hole of a slab in VASP, in PBEsol and then r²SCAN and then HSE06, 9 runs (128 atoms): 1,127 to 2,340 s each on 16 vCPUs (AMD EPYC, Intel Xeon)."]}